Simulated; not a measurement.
{"formula": "Ga2S3", "space_group": "Cc", "property": "point defect", "of": {"defect": "S vacancy", "site": ["S", "4a", 0.202, 0.0894, 0.6343]}, "method": {"name": "HSE06 supercell at one k-point, with the atoms held where r²SCAN left them after a search in PBEsol, and corrected for its size", "program": "VASP 6.6.1, with our DFT code for the band gap and the permittivities, and pydefect 0.10.1 for the correction", "known_error": "Seven anion vacancies' levels were 0.5 eV from measured ones on average."}, "notes": ["Only the nearest neighbours are listed, so longer bonds may be left out.", "The remaining notes are on the crystal's structure and ground state.", "The gap in r²SCAN is typically 20 to 30% too narrow, by our tests."], "caution": "Some of these results are doubtful; see the notes after them.", "values": {"host_band_gap_eV": 2.94, "stable_charges": [2, 0, -2], "further_charges_may_be_stable": true, "transition_levels": [{"charges": "+2/0", "above_valence_band_eV": 0.63, "below_conduction_band_eV": 2.32}, {"charges": "0/-2", "above_valence_band_eV": 2.51, "below_conduction_band_eV": 0.43}]}, "structure": {"cell": {"a": 11.254, "b": 6.459, "c": 7.059, "beta": 121.07}, "sites": [["Ga", "4a", 0, 0.0663, 0], ["Ga", "4a", 0.159, 0.4024, 0.4902], ["S", "4a", 0.0304, 0.4128, 0.1076], ["S", "4a", 0.202, 0.0894, 0.6343], ["S", "4a", 0.3631, 0.4129, 0.117]], "relaxed_in": "r²SCAN", "starting_structure": "a measured one from the Crystallography Open Database"}, "ground_state": {"method": "r²SCAN", "program": "our DFT code", "energy_above_hull_meV_per_atom": 0, "magnetic_order": "none"}, "notes_on_the_results": {"notes": ["Charges from +2 to −2 were calculated, in a supercell of 50 atoms whose images lie 9.7 Å apart. There, at one mean-value k-point, away from Γ, VASP relaxed 16 defect structures with PBEsol, and then, with r²SCAN, the best at each charge that the defect held. A relaxation stops, often at its first step in the second functional, once it is predicted to gain under 4 meV more in the first or 8 meV in the second, and that gain is counted. One that runs out of steps may have up to 50 meV left. The size correction (after Kumagai and Oba) uses a static permittivity of 7.8 to 11.7 by axis. Of three sites it is on the one that is lowest at a charge of +2, by 0.08 and 0.72 eV in PBEsol. Its other charges were started only there, and on another site its levels may differ.", "VASP then ran HSE06 on five of the defect's structures and on the perfect cell, with the atoms held. Those are the states that were stable in r²SCAN or might become so, and the hybrid hasn't tested any other charge. The valence-band top is the perfect cell's highest level, moved by r²SCAN's step from its k-point to the true top, and the gap of 2.9 eV is HSE06's by our DFT code.", "As the Fermi level rises through the gap, the defect's charge goes from +2 to 0, then −2. (+2/0) lies 0.63 eV above the valence-band top and 2.32 eV below the conduction-band bottom. It takes more than one electron at once (negative U), and there the charge +1 lies 0.52 eV higher. (0/−2) lies 2.51 eV above the valence-band top and 0.43 eV below the conduction-band bottom. It takes more than one electron at once, but there the charge −1 lies 0.05 eV higher, so near that a negative U isn't shown.", "Counting from the valence-band top, the study from r²SCAN's energies, in the same gap, has (+2/0) at 0.52 eV; (0/−1) at 2.44 eV; (−1/−2) at 2.48 eV.", "At a charge of +2, one Ga atom nearby moves 1.4 Å away from the site, and then has 4 S at 2.25 to 2.44 Å, while one other Ga atom moves 0.8 Å away from the site. At a charge of 0, its 2 nearest Ga (at first 2.20 Å away) move about 0.35 Å inwards. At a charge of −2, its 2 nearest Ga (at first 2.20 Å away) move about 0.5 Å inwards.", "HSE06 often makes so wide a gap too narrow, by a few tenths of an eV or, in the widest, by over 2 eV, so levels may lie further from one edge or both than is given, and one just inside the true gap may be missed."]}, "run_times": {"this_property": ["Our DFT code, r²SCAN single point (10 atoms, 48 k-points): 10 s on 4 vCPUs (AMD EPYC).", "Our DFT code, HSE06 single point with band energies (10 atoms, 48 k-points, bands at 3 k-points): 65 s on 16 vCPUs (AMD EPYC).", "Our DFT code, r²SCAN single point with band energies (10 atoms, 100 k-points, bands at 4 k-points): 10 s on 4 vCPUs (AMD EPYC).", "Our DFT code, r²SCAN DFPT Γ-point phonons, permittivity and Born charges with their ground state (10 atoms, 72 k-points, further k-points of its own for the field's response): 42 s on 16 vCPUs (AMD EPYC).", "pydefect, finite-size charge corrections, 20 runs: 2 to 3 s each on 4 vCPUs, summing to 49 s.", "Its runs, timed or not, include those on the perfect crystal, and the semilocal search for the defect's structures."]}}